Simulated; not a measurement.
{"formula": "La3Fe4Al2", "space_group": "C2/m", "property": "magnetic moments under pressure", "method": {"name": "r²SCAN, from cells of slightly less and more volume with the shape and atoms relaxed, at 0 K", "program": "dft", "known_error": "In our tests of r²SCAN on three strongly magnetic metals, the net moment's fall with pressure was within 12% of the measured one in two of them, but three times too small in YFe₂, and in 29 crystals whose d ln m/d ln V was 1 or more, another meta-GGA found no magnetic order in half, and typically differed by a factor of two in the rest."}, "notes": ["The remaining notes are on the crystal's structure and ground state.", "r²SCAN puts the magnetic metals Cr, Fe and Co too low in energy beside many of their compounds, so one that has been made can seem unstable, most of all where that element is among its competing phases.", "r²SCAN can give a metal moments that are too large, or that the real one lacks, and can choose the wrong order."], "caution": "The crystal's structure or ground state is in some doubt; see the notes after the results.", "structure": {"cell": {"a": 10.818, "b": 4.387, "c": 8.428, "beta": 101.41}, "sites": [["La", "2a", 0, 0, 0], ["La", "4i", 0.3754, 0, 0.6216], ["Fe", "4i", 0.0859, 0, 0.6454], ["Fe", "4i", 0.2408, 0, 0.9162], ["Al", "4i", 0.3245, 0, 0.2182]], "relaxed_in": "r²SCAN", "starting_structure": "a calculated one from the Open Quantum Materials Database"}, "values": {"log_moment_slope_with_log_volume": 0.82, "hydrostatic_bulk_modulus_GPa": 58.9}, "ground_state": {"method": "r²SCAN", "program": "dft", "energy_above_hull_meV_per_atom": 194, "magnetic_order": "antiferromagnetic"}, "notes_on_the_results": {"notes": ["With 2% less and more volume (steps of 0.02 in ln V), and the shape and atoms relaxed, in the same magnetic order, the pressure changes by +1.20 and −1.16 GPa, which is a bulk modulus of 58.9 GPa. Each 1% of volume changes a by 0.44%, b by 0.32% and c by 0.27%, and the angles too.", "The integral of the spin density's size, which is 1.45 μB per atom, changes by −1.67% when squeezed and by +1.61% when stretched, so d ln m/d ln V is 0.82.", "The remaining notes are on the crystal's structure and ground state.", "In its magnetic order, a distortion strains the crystal by up to 0.8% and shifts atoms by up to 0.04 Å, which is averaged out in the structure that is given."]}, "run_times": {"this_property": ["r²SCAN relaxation in a fixed cell, 11 runs (18 atoms, 240 k-points, spin-polarised): from 2.1 min (2 steps) to 8.9 min (3 steps) on 16 vCPUs (Intel Xeon), summing to 50 min."]}}